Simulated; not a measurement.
{"formula": "CsHg5Cl11", "space_group": "C2/m", "property": "orbital make-up of the electronic states", "method": {"name": "r²SCAN+rVV10, with Löwdin's projections of the states", "program": "our DFT code", "known_error": "In our tests on 61 crystals, our DFT code and VASP agreed within 0.05 eV on a centre and 1 point on a share nine times in ten, but another choice of orbitals often changes a share by 10 to 60% of itself, and typically moves a centre by 0.1 eV, or by 0.3 for an early metal's d and 0.7 for a metal's p."}, "notes": ["Our DFT code projects the states on free atoms' orbitals, made orthogonal by Löwdin's method, and our own script averages over energy, so counts and shares are approximate.", "A shell's centre is the mean energy of the middle 80% of its filled states, over all its element's atoms, and its marks are the means around their 10% and 90% points. Its count includes its share of the bonds, so a formally empty shell has one too.", "Energies are from the valence-band top, and states are counted down to −17 eV. A shell may have gaps between its marks, so its centre is a mean and needn't be a level. Weight in a distant band can pull a mark far out, and the centre too.", "The shares of the highest filled and the lowest empty state are means over any states that are degenerate with them. Those within 0.3 eV can differ, since a flatter band nearby can outweigh that state.", "The empty d shell of Cs isn't projected on, so the other atoms' shares take in part of that weight.", "These states are calculated without spin–orbit coupling, which would split Cs 5p and Hg 5d.", "The remaining notes are on the crystal's structure and ground state.", "The gap of a halide in r²SCAN+rVV10 is typically 25 to 35% too narrow, by our tests."], "caution": "Some of these results are doubtful; see the notes after them.", "values": {"filled_shells": {"Cs 5p": {"electrons_per_atom": 6.0, "centre_eV": -5.81, "lower_mark_eV": -6.1, "upper_mark_eV": -5.1}, "Hg 5d": {"electrons_per_atom": 9.9, "centre_eV": -5.29, "lower_mark_eV": -6.1, "upper_mark_eV": -3.8}, "Cl 3p": {"electrons_per_atom": 5.6, "centre_eV": -1.53, "lower_mark_eV": -4.2, "upper_mark_eV": -0.4}}, "shares_within_0.3_eV_of_the_valence_band_top_percent": {"Cl 3p": 89, "Hg 5d": 9, "the rest": 3}, "shares_within_0.3_eV_of_the_conduction_band_bottom_percent": {"Cl 3p": 33, "Hg 5d": 6, "the rest": 61}, "shares_of_the_highest_filled_state_percent": {"Cl 3p": 85, "Hg 5d": 11, "the rest": 3}, "shares_of_the_lowest_empty_state_percent": {"Cl 3p": 31, "Hg 5d": 6, "the rest": 62}}, "structure": {"cell": {"a": 11.666, "b": 13.979, "c": 6.624, "beta": 119.34}, "sites": [["Cs", "2a", 0, 0, 0], ["Hg", "2b", 0, 0.5, 0], ["Hg", "8j", 0.186, 0.1706, 0.6863], ["Cl", "2c", 0, 0, 0.5], ["Cl", "4i", 0.3476, 0, 0.6072], ["Cl", "8j", 0.0768, 0.2247, 0.3022], ["Cl", "8j", 0.204, 0.3757, 0.9256]], "relaxed_in": "r²SCAN+rVV10", "starting_structure": "a measured one from the Crystallography Open Database"}, "ground_state": {"method": "r²SCAN+rVV10", "program": "our DFT code", "energy_above_hull_meV_per_atom": 0, "magnetic_order": "none"}, "notes_on_the_results": {"notes": ["The highest energy at which Cs 5p holds most of the states is −5.70 eV, with no empty range between that and the next filled states.", "The rest of the states lies in shells that aren't named, such as most elements' outer s, or in no orbital, as between the atoms. At the conduction-band bottom it is so large that the named shells are a poor description. Most metals' empty p shells aren't projected on, so their neighbours' counts and shares take in part of that weight."]}, "run_times": {"this_property": ["Our DFT code, r²SCAN+rVV10 single point with density of states (17 atoms, 45 k-points, 490-point k-mesh for the density of states): 49 s on 16 vCPUs (AMD EPYC)."]}}